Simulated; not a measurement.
{"formula": "Y6NiSe5", "space_group": "C2/m", "property": "optical response and colour of a metal", "method": {"name": "r²SCAN", "program": "dft", "known_error": "In our tests on 21 metals, its reflectance near 633 nm missed the measured one by 4 percentage points in the median, but by 19 to 28 in copper, TiN and AuAl₂, and in an earlier test by 38 in VN."}, "notes": ["The spectrum is that of independent particles, without local fields or spin–orbit coupling. The free electrons' damping isn't calculated, but taken as 0.1 eV. The transitions between bands are smeared by 0.1 eV, and their lifetimes, which would smooth peaks and dips, are left out.", "A reflectance is a flat surface's at normal incidence, and the colour is that of its mirror reflection in daylight. They and ε are means over polarisations. The film is free-standing and has that mean ε, and the sunlight is AM1.5G. The sphere is far smaller than the wavelength, and a value for a range is a mean over photon energy. The dip is the lowest clear local minimum from 390 to 750 nm, and its place is only rough."], "caution": "Some of these results are doubtful; see the notes after them.", "structure": {"cell": {"a": 7.091, "b": 12.255, "c": 7.069, "beta": 109.63}, "sites": [["Y", "4i", 0.2298, 0, 0.7636], ["Y", "8j", 0.2304, 0.154, 0.2324], ["Ni", "2a", 0, 0, 0], ["Se", "2d", 0, 0.5, 0.5], ["Se", "4g", 0, 0.3344, 0], ["Se", "4h", 0, 0.1767, 0.5]], "relaxed_in": "r²SCAN", "starting_structure": "a calculated one from the Alexandria database"}, "values": {"unscreened_plasma_energy_of_free_electrons_eV": null, "polarisation_of_plasmon_and_onset": "none, as they are those of the mean ε", "lowest_plasmon_eV": null, "interband_onset_eV": null, "reflectance_percent": {"450 nm": 23, "550 nm": 25, "633 nm": 27, "650 nm": 30}, "permittivity_at_633_nm": {"ε1": 1.7, "ε2": 5.6}, "dip_in_reflectance": {"wavelength_nm": 390, "reflectance_percent": 23}, "interband_ε2": {"0.5 eV": 36, "0.75 eV": 23, "1 eV": 18, "1.25 eV": 15, "1.5 eV": 11, "2 eV": 5.3, "3 eV": 5.0, "5 eV": 7.0}, "colour_CIELAB": {"L*": 57, "a*": 2, "b*": 2, "C*": 3}, "sunlight_absorbed_by_an_opaque_piece_percent": 62, "daylight_through_a_10_nm_film_percent": 59, "width_of_hyperbolic_range_eV": 0.0, "absorption_of_a_small_sphere_in_water_um2_per_um3": {"400 to 700 nm": 17, "700 to 1350 nm": 11}, "mean_interband_ε2_from_800_to_2500_nm": 19}, "ground_state": {"method": "r²SCAN", "program": "dft", "energy_above_hull_meV_per_atom": 0, "magnetic_order": "none"}, "notes_on_the_results": {"notes": ["In this method it is a semimetal, whose few free carriers depend on how the Fermi level is smeared. Their plasma energy comes out about 1.4 eV (1.6 at 43° from a, 1.4 along b and 1.3 at 23° from c), which is too rough to count as a value, and the plasmon gets none either.", "Up to 8 eV, the mean ε₂ of the transitions between bands has a local peak of 7.9 at 6.0 eV. It is already over 1 at 0.3 eV, the lowest energy that is looked at, so no onset is given.", "At 633 nm, depending on the polarisation, the reflectance runs from 23 to 32%, a contrast of 8 points by the unrounded values.", "Between 0.5 and 5 eV, a small sphere of it in water absorbs with its most prominent peak at 1.86 eV, where its cross-section for each volume is 21 μm² per μm³ and ε is 0.50 + 6.3i for the polarisation that absorbs most. By 5 eV that cross-section has risen further, to 35. The sphere's plasmon needs ε₁ near −3.5 and a small ε₂.", "From 0.3 eV, the lowest energy that is looked at, to 1.80 eV, ε₁ is negative for one polarisation and positive for another, and that is the widest of several such stretches. But to count as hyperbolic it has to be larger in size than ε₂ in both, and no such range is 0.05 eV wide. Within that stretch it comes nearest at 0.52 eV, where ε is −7.7 + 39i along b and 10 + 33i at 20° from c."]}, "run_times": {"this_property": ["r²SCAN single point with independent-particle optics (12 atoms, 6×6×6 k-mesh, 199 bands, k·p interpolation between the k-points): 74 s on 16 vCPUs (AMD EPYC)."]}}